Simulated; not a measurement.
{"formula": "Mg2VPd8", "space_group": "C2/m", "property": "orbital make-up of the electronic states", "method": {"name": "r²SCAN, with Löwdin's projections of the states", "program": "our DFT code", "known_error": "In our tests on 61 crystals, our DFT code and VASP agreed within 0.05 eV on a centre and 1 point on a share nine times in ten, but another choice of orbitals often changes a share by 10 to 60% of itself, and typically moves a centre by 0.1 eV, or by 0.3 for an early metal's d and 0.7 for a metal's p."}, "notes": ["Our DFT code projects the states on free atoms' orbitals, made orthogonal by Löwdin's method, and our own script averages over energy, so counts and shares are approximate.", "A shell's centre is the mean energy of the middle 80% of its filled states, over all its element's atoms, and its marks are the means around their 10% and 90% points. Its count includes its share of the bonds, so a formally empty shell has one too.", "Energies are from the Fermi level, and states are counted down to −12 eV, or −17 for V 3d. A shell may have gaps between its marks, so its centre is a mean and needn't be a level. Weight in a distant band can pull a mark far out, and the centre too.", "Densities of states are of both spins, and are converged to about 5%, except beside narrow peaks and in dips. Those at the Fermi level are averaged over about 0.1 eV, so beside a steep edge they take in its tail.", "The rest of the states lies in shells that aren't named, such as most elements' outer s, or in no orbital, as between the atoms. Most metals' empty p shells aren't projected on, so their neighbours' counts and shares take in part of that weight.", "The remaining notes are on the crystal's structure and ground state.", "r²SCAN can give a metal moments that are too large, or that the real one lacks, and can choose the wrong order."], "structure": {"cell": {"a": 13.982, "b": 3.996, "c": 6.185, "beta": 106.28}, "sites": [["Mg", "4i", 0.2779, 0, 0.3481], ["V", "2a", 0, 0, 0], ["Pd", "4i", 0.0938, 0, 0.4496], ["Pd", "4i", 0.1777, 0, 0.9132], ["Pd", "4i", 0.3622, 0, 0.8196], ["Pd", "4i", 0.4588, 0, 0.2725]], "relaxed_in": "r²SCAN", "starting_structure": "a calculated one from the Alexandria database"}, "values": {"filled_shells": {"V 3d": {"electrons_per_atom": 3.6, "centre_eV": -1.88, "lower_mark_eV": -4.4, "upper_mark_eV": -0.2}, "Pd 4d": {"electrons_per_atom": 9.4, "centre_eV": -2.77, "lower_mark_eV": -4.6, "upper_mark_eV": -0.9}}, "states_at_the_fermi_level_per_eV_per_atom": 0.55, "mean_states_per_eV_per_atom_in_ranges_from_the_fermi_level": {"−1.5 to 0 eV": 1.17, "−0.3 to 0 eV": 0.77, "0 to 0.3 eV": 0.48, "0 to 1.5 eV": 0.5}, "shares_at_the_fermi_level_percent": {"Pd 4d": 48, "V 3d": 29, "the rest": 23}, "states_at_the_fermi_level_per_eV_per_atom_of_its_element": {"V 3d": 1.77, "Pd 4d": 0.37}}, "ground_state": {"method": "r²SCAN", "program": "our DFT code", "energy_above_hull_meV_per_atom": 48, "magnetic_order": "antiferromagnetic"}, "notes_on_the_results": {"notes": ["Within 1.5 eV of the Fermi level the density of states, per eV and atom and averaged over about 0.1 eV, is highest (1.92) at the lower end of that range. Within 1.5 eV of the Fermi level it is lowest (0.43) at +0.25 eV."]}, "run_times": {"this_property": ["Our DFT code, r²SCAN single point with density of states (22 atoms, 6×6×6 k-mesh, 1,100-point k-mesh for the density of states, spin-polarised): 14 min on 16 vCPUs (AMD EPYC)."]}}